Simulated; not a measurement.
{"formula": "YAgAu", "space_group": "I4mm", "property": "relaxed structure and formation energy", "method": {"name": "r²SCAN", "program": "dft", "known_error": "On alloys and other crystals with few anions or none in our tests, it missed measured formation enthalpies by 0.05 eV per atom and volumes by 1.5% on average. Its competing phases and elements may have used any of our builds. Put on one zero, their energies agreed within 0.13 meV per atom in nine of ten, but about one magnetic run in fifty ended in another state."}, "notes": ["A learned potential took the relaxation's first steps, and DFT finished it. No distortion of lower symmetry was looked for, except any that an order of spins or orbitals brings, so the crystal may be unstable against one.", "The values with spin–orbit coupling rest on a further run, with no atom moved. All the others leave it out.", "The hull is built from a list of measured and predicted phases of these elements, in the same method. Most of those were relaxed by a learned potential and then loosely by DFT, which in a few left the potential's cell as it was.", "In our tests the cohesive energies of 22 transition metals missed by 0.4 eV per atom on average, and a compound carries its elements' errors in proportion.", "The states at the Fermi level are averaged over about 0.1 eV.", "The formation energy is relative to hcp Y (ferromagnetic in r²SCAN, unlike the real metal; the moments lower that metal by about 40 meV per Y atom), fcc Ag and fcc Au."], "values": {"formation_energy_eV_per_atom": -0.647, "energy_above_hull_meV_per_atom": 0, "cohesive_energy_eV_per_atom": 4.12, "band_gap_eV": 0.0, "states_at_fermi_level_per_eV_per_atom": 0.36, "unenhanced_sommerfeld_coefficient_mJ_per_K2_per_mol_of_atoms": 0.84, "density_g_per_cm3": 10.38, "volume_Å3_per_atom": 21.0, "magnetic_order": "none", "formation_energy_with_spin_orbit_eV_per_atom": -0.656, "band_gap_with_spin_orbit_eV": 0.0, "states_at_fermi_level_with_spin_orbit_per_eV_per_atom": 0.36, "dimensions_of_bonding": 3, "is_polar": true, "nearest_neighbours_Å": {"Y–Ag": 2.96, "Y–Au": 3.01}, "neighbours": {"Y": "5 Ag (1 at 2.96 and 4 at 3.07 Å) and 5 Au (4 at 3.01 and 1 at 3.08 Å)", "Ag": "5 Y (1 at 2.96 and 4 at 3.07 Å) and 5 Au at 3.03 Å", "Au": "5 Y (4 at 3.01 and 1 at 3.08 Å) and 5 Ag at 3.03 Å"}, "shortest_distances_of_other_pairs_Å": {"Y–Y": 3.73, "Ag–Ag": 3.73, "Au–Au": 3.73}, "lowest_mixture_of_other_formulas": [{"formula": "Y2AgAu3", "space_group": "P4mm", "share_of_atoms": 0.431, "formation_energy_eV_per_atom": -0.788, "structure_is_from": "OQMD"}, {"formula": "Y14Ag51", "space_group": "P-6", "share_of_atoms": 0.333, "formation_energy_eV_per_atom": -0.239, "structure_is_from": "the Materials Project"}, {"formula": "YAu", "space_group": "Cmcm", "share_of_atoms": 0.236, "formation_energy_eV_per_atom": -0.957, "structure_is_from": "the Materials Project"}], "energy_above_that_mixture_meV_per_atom": -2}, "structure": {"cell": {"a": 3.727, "c": 9.07}, "sites": [["Y", "2a", 0, 0, 0], ["Ag", "2a", 0, 0, 0.3262], ["Au", "2a", 0, 0, 0.6605]], "relaxed_in": "r²SCAN", "before_relaxation": {"source": "a calculated one from the Open Quantum Materials Database", "space_group": "I4mm", "cell": {"a": 3.736, "c": 9.173}, "sites": [["Y", "2a", 0, 0, 0], ["Ag", "2a", 0, 0, 0.3263], ["Au", "2a", 0, 0, 0.6607]]}}, "notes_on_the_results": {"notes": ["Another structure of this formula, one from OQMD in space group Cmcm, lies 4 meV per atom below the crystal, which counts as a tie, and has nearly the same volume.", "No lower state came from starting with parallel spins."]}, "run_times": {"relaxation_and_ground_state": ["The learned potential PET-MAD, first guess at the structure, which DFT may not use (3 atoms): 9 s on 4 vCPUs (AMD EPYC).", "r²SCAN single point, 4 runs (3 atoms): from 5 s (512 k-points, light settings) to 8 s (512 k-points, spin-polarised, light settings) on 4 vCPUs (AMD EPYC), summing to 26 s.", "r²SCAN relaxation (3 atoms, 576 k-points, 4 steps): 9 s on 4 vCPUs (AMD EPYC).", "r²SCAN relaxation (3 atoms, 3,888 k-points, 4 steps): 13 s on 16 vCPUs (AMD EPYC).", "r²SCAN single point with band energies (3 atoms, 864 k-points, bands at 336 k-points): 16 s on 4 vCPUs (AMD EPYC).", "r²SCAN single point with density of states (3 atoms, 3,087 k-points): 15 s on 4 vCPUs (AMD EPYC).", "r²SCAN+SOC single point with density of states (3 atoms, 3,087 k-points): 19 s on 16 vCPUs (AMD EPYC).", "Together these used 14 vCPU-minutes."]}}